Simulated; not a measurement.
{"formula": "Cu2ZnGeSe2S2", "space_group": "Pmn2_1", "property": "dielectric response", "method": {"name": "r²SCAN perturbation theory, at 0 K", "program": "dft", "known_error": "In our tests against measurements, in r²SCAN, electronic permittivities over 5, in transition metals' compounds, were typically 16% too high (12 crystals), and static ones under 20 in those compounds were 13% off (10, mostly measured at room temperature)."}, "notes": ["In our tests on crystals that have gaps under 1.5 eV and no Pb or Bi, the electronic permittivity was up to 40% off.", "Our six compounds of Cu had electronic permittivities 15 to 38% too high.", "The indices and the reflectance, at normal incidence, hold well below the gap and above the vibrations, and the polarisability is by Clausius and Mossotti's relation. A single permittivity is a mean over directions, and the single index and the reflectance follow from the mean electronic permittivity. The principal indices are listed lowest first, and the birefringence is their spread.", "Tensors have x along a and y in the plane of a and b, and a Born tensor is that of the atom at its site's listed position, with a row for each direction of the field. An element's sites are numbered in the structure's order.", "The listed frequencies are harmonic, at Γ and transverse, with each degenerate set given once. Stability away from Γ wasn't calculated.", "The static permittivity is for a cell that keeps its shape, so it leaves out any part from a piezoelectric strain.", "The remaining notes are on the crystal's structure and ground state.", "r²SCAN puts Cu's and Ag's filled d levels too high, so such a compound's gap is typically 0.6 to 1.1 eV too narrow, and can close."], "caution": "Some of these results are doubtful; see the notes after them.", "values": {"static_permittivity": 10.9, "electronic_permittivity": 8.7, "ionic_permittivity": 2.19, "refractive_index": 2.95, "principal_refractive_indices": [2.909, 2.948, 2.99], "birefringence": 0.081, "reflectance_below_the_gap": 0.244, "electronic_polarisability_Å3_per_formula_unit": 27.6, "static_permittivity_tensor": [[11.0, 0, 0], [0, 10.4, 0], [0, 0, 11.2]], "electronic_permittivity_tensor": [[8.46, 0, 0], [0, 8.69, 0], [0, 0, 8.94]], "born_charges_e": [{"site": "Cu", "mean": 0.71, "tensor": [[0.51, -0.12, 0.14], [0.15, 0.81, 0.02], [-0.19, -0.25, 0.81]]}, {"site": "Zn", "mean": 2.09, "tensor": [[2.29, 0, 0], [0, 1.84, -0.25], [0, 0.23, 2.14]]}, {"site": "Ge", "mean": 2.7, "tensor": [[2.7, 0, 0], [0, 2.52, 0.01], [0, 0.01, 2.89]]}, {"site": "Se", "mean": -1.44, "tensor": [[-2.17, -0.05, -0.01], [-0.1, -1.06, -0.23], [-0.11, -0.1, -1.08]]}, {"site": "S1", "mean": -1.72, "tensor": [[-0.84, 0, 0], [0, -2.1, 0.82], [0, 0.51, -2.23]]}, {"site": "S2", "mean": -1.61, "tensor": [[-0.83, 0, 0], [0, -1.74, -0.39], [0, -0.74, -2.26]]}], "infrared_active_frequencies_cm-1": [64, 71, 77, 82, 88, 93, 101, 103, 110, 113, 133, 142, 146, 149, 174, 175, 182, 186, 189, 196, 206, 211, 238, 242, 263, 265, 277, 289, 303, 304, 305, 339, 346, 362, 362], "permittivity_that_each_adds": [0.0, 0.13, 0.01, 0.0, 0.0, 0.0, 0.0, 0.0, 0.0, 0.02, 0.1, 0.01, 0.06, 0.02, 0.03, 0.01, 0.06, 0.19, 0.04, 0.29, 0.0, 0.03, 0.03, 0.01, 0.3, 0.0, 0.07, 0.08, 0.04, 0.2, 0.0, 0.06, 0.08, 0.14, 0.14], "other_optical_frequencies_cm-1": [56, 60, 74, 92, 135, 183, 191, 263, 266, 309], "highest_polar_longitudinal_frequency_cm-1": 374}, "structure": {"cell": {"a": 7.672, "b": 6.646, "c": 6.309}, "sites": [["Cu", "4b", 0.249, 0.1895, 0], ["Zn", "2a", 0, 0.3541, 0.485], ["Ge", "2a", 0, 0.6616, 0.9889], ["Se", "4b", 0.2479, 0.8385, 0.1195], ["S", "2a", 0, 0.3431, 0.1126], ["S", "2a", 0, 0.6768, 0.6288]], "relaxed_in": "r²SCAN", "starting_structure": "a calculated one from the Materials Project"}, "ground_state": {"method": "r²SCAN", "program": "dft", "energy_above_hull_meV_per_atom": 7, "magnetic_order": "none"}, "notes_on_the_results": {"notes": ["The k-mesh may be coarse for the vibrations. It wasn't refined further, since a small error in their forces would change the static permittivity by under 4%.", "The least direct gap is only 0.62 eV in r²SCAN, whose gaps are usually too narrow, so the electronic permittivity and the figures that grow with it may be too large. In our tests r²SCAN's ε∞ was 7% above measurement in GaAs, but 29% in Cu₂O, whose band edge has d states.", "Of the 2.19 that the ions add to the mean permittivity, 0.30 comes from the vibration at 263 cm⁻¹ (kinetic energy 53% Ge, 29% Se and 13% S), 0.29 from that at 196 cm⁻¹ (64% Se and 27% Zn) and 0.20 from that at 304 cm⁻¹ (79% S and 16% Zn). The lowest vibration that adds 0.1 or more is at 71 cm⁻¹ (52% Cu, 21% Zn and 19% Se), and adds 0.13. The polar vibrations' mean frequency, weighted by what each adds and taken over inverse squares, is 177 cm⁻¹.", "The lowest optical vibration's kinetic energy is 49% Se, 31% Zn and 19% Ge, and the highest one's 70% S and 30% Ge.", "The remaining notes are on the crystal's structure and ground state.", "Learned potentials relaxed some other structures of this formula and put them higher, and DFT didn't calculate them, so one may still be lower."]}, "run_times": {"this_property": ["r²SCAN DFPT Γ-point phonons, permittivity and Born charges with their ground state (16 atoms, 120 k-points, further k-points of its own for the field's response): 3.0 min on 16 vCPUs (AMD EPYC)."]}}